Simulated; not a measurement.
{"property": "XPS core-level shifts at a defect", "host": "zinc-blende ZnS", "formula": "ZnS", "space_group": "F-43m", "defect": "a vacancy of S next to a vacancy of Zn", "symbol": "v_S–v_Zn(-2)", "charge": -2, "series": ["Core-level shifts of the host's atoms around native defects in zinc-blende ZnS"], "method": "Every value is calculated by DFT, and not measured, in the plane-wave PAW program VASP 6.6.1. The cell has 216 sites, on a lattice from r²SCAN in our DFT code, with one mean-value k-point, a cutoff of 320 eV, a finer grid for the density than usual and the PAW files S_GW and Zn. The start is the lowest state of this charge in an earlier search of many sites, shapes and spins, in r²SCAN and HSE06. Its relaxation is in the meta-GGA r²SCAN, as a closed shell. That state's bonds, charges and core levels are used to choose at most three atoms, within 5.5 Å of the defect. On that structure, r²SCAN, the screened hybrid HSE06 and the GGA PBEsol give each one's binding energy as the difference of two total energies (ΔSCF), without and with a whole core hole. Its electron leaves the cell, the valence electrons relax, and the atoms and the other core electrons are held. The hole has no spin, and there is no spin–orbit coupling. Such an energy holds a constant of the PAW file, so only its shift is given, from a reference in the same supercell. Our own code aligns each cell with the perfect one by its far atoms' core levels, and takes out the potential of a charged defect's images, as Kumagai and Oba's point charges (Phys. Rev. B 89, 195205) in the crystal's calculated static permittivity. Bader charges are from critic2, with the smooth valence density summed in the whole density's basins, so they can differ from all-electron ones. The warm-ups start from neutral atoms' density, which in a charged cell draws a harmless warning from VASP's mixer (BRMIX).", "definitions": "A positive shift is to a higher binding energy. It's that between two peaks of one sample, with one Fermi level, in the limit of few defects. A defect that moves the Fermi level also moves all the peaks together, which isn't counted. A charged defect's own potential is counted, with no screening by free carriers or by a nearby defect of the other sign. The initial-state part is from the Kohn–Sham core level in the ground state, and the screening part is the rest, which is negative where the electrons screen the hole better than at the reference. The final state is the one that an SCF with a closed shell reached, and there are no satellites, widths or intensities. Few atoms lie beside a dilute defect, so a shift doesn't show that its peak could be seen. A small v is a vacancy.", "lab_check": "This method missed its lab check, whose mark was a mean miss of 25%. On 36 shifts of a host's atom with one or two known bonds changed, r²SCAN's mean miss was 0.63 eV, or 56% of the measured shifts' mean size (59% in HSE06 and 52% in PBEsol). Of the 34 that were measured at 0.3 eV or more, it gave 33 the right sign and 1 almost no shift, but it gave the smaller shift of Si–H in silicon the wrong sign. All are lines of O, C, Si, Ge or As, so no metal's line was checked, and none was measured at a lone defect in a bulk crystal. They are of the same bond at a surface, at an interface or in a film, where its strain, screening and charge differ. Our shift was too large in 13 of the 14 where our defect was charged (mostly O–H), and too small in 15 of the 22 where it was neutral. On 6 shifts between two forms of a guest, mostly in heavily doped or implanted samples, r²SCAN's mean miss was 2.55 eV (89%), with every sign right. Most of that miss is from two shifts in SiO₂ between forms of opposite charge, which it made about 2.5 times too large.", "known_error": "In our tests in r²SCAN, a cell about twice as large moved 35 shifts at 16 charged defects by a mean 0.02 eV (1.5% of their mean size) and at most 0.08, and 12 shifts at 6 neutral ones by a mean 0.04 eV (6%) and at most 0.15, at a deep defect in silicon. A cutoff of 600 eV with harder PAW files for the light elements moved 20 shifts by a mean 0.01 eV (0.7%). Like atoms' core levels in the perfect cells differ by up to 0.04 eV, and mostly by under 0.01, so a shift of under 0.1 eV means little. Searching 61 defects again, with three times the random moves, found a lower state at 7 of their 183 stable charges (4%).", "notes": ["In our tests on a few gas molecules, the frozen core of this PAW file for S made S 2p shifts about 6% larger than all-electron ΔSCF's in PySCF."], "lines": [{"line": "Zn 2p", "atom": "Zn1", "which": "the Zn whose bonds the defect changes most, or one of several such, which is on or near a site of its own, 1.8 Å from the nearest part of the defect", "neighbours_in_r²SCAN": "3 S at 2.44 to 2.47 Å and 2 Zn at 2.82 Å", "Bader_charge_in_r²SCAN_e": 0.66, "against": "the line of Zn in the perfect crystal", "shift_eV": {"r²SCAN": -0.63, "HSE06": -0.61, "PBEsol": -0.64}, "agreement_between_methods": "The three methods agree on the sign. They span 0.03 eV, or 5% of their mean size.", "parts_in_r²SCAN_eV": {"initial_state": -0.55, "screening": -0.08}, "alignment_and_images_included_in_r²SCAN_eV": -0.62, "reference_sites_in_r²SCAN": [{"neighbours": "4 S at 2.33 Å", "Bader_charge_e": 0.94}]}, {"line": "S 2p", "atom": "S6", "which": "the S whose bonds the defect changes most, or one of several such, which is on or near a site of its own, 2.2 Å from the nearest part of the defect", "neighbours_in_r²SCAN": "3 Zn at 2.26 Å", "Bader_charge_in_r²SCAN_e": -0.91, "against": "the line of S in the perfect crystal", "shift_eV": {"r²SCAN": -1.56, "HSE06": -1.6, "PBEsol": -1.48}, "agreement_between_methods": "The three methods agree on the sign. They span 0.12 eV, or 8% of their mean size.", "parts_in_r²SCAN_eV": {"initial_state": -1.61, "screening": 0.05}, "alignment_and_images_included_in_r²SCAN_eV": -0.62, "reference_sites_in_r²SCAN": [{"neighbours": "4 Zn at 2.33 Å", "Bader_charge_e": -0.94}]}, {"line": "Zn 2p", "atom": "Zn16", "which": "of the Zn at and around the defect, the one with the largest initial-state shift, which is on or near a site of its own, 3.7 Å from the nearest part of the defect", "neighbours_in_r²SCAN": "4 S at 2.26 to 2.38 Å", "Bader_charge_in_r²SCAN_e": 0.92, "against": "the line of Zn in the perfect crystal", "shift_eV": {"r²SCAN": -0.92, "HSE06": -0.93, "PBEsol": -0.87}, "agreement_between_methods": "The three methods agree on the sign. They span 0.06 eV, or 7% of their mean size.", "parts_in_r²SCAN_eV": {"initial_state": -0.91, "screening": -0.01}, "alignment_and_images_included_in_r²SCAN_eV": -0.61, "reference_sites_in_r²SCAN": [{"neighbours": "4 S at 2.33 Å", "Bader_charge_e": 0.94}]}], "structure_in_r²SCAN": {"shape": "A 4-fold site of S is empty. A 4-fold site of Zn is empty. The two empty sites are 2.33 Å apart. Of the host's other atoms, these have drawn together: Zn–Zn from 3.81 to 2.83 Å, Zn–Zn from 3.81 to 2.82 Å and Zn–Zn from 3.81 to 2.82 Å.", "largest_force_eV_per_Å": 0.02, "triplet_above_the_closed_shell_at_this_structure_and_k_point_eV": 3.04, "nearest_and_most_shifted_atoms": {"columns": "atom, x, y and z (Å from the defect's middle), Bader charge (e), and initial-state shift (eV; S 2p and Zn 2p) from its own site in the perfect crystal, or for one of the defect's own atoms from its reference", "rows": ["Zn1 0.258 -1.736 1.736 +0.66 -0.55", "Zn2 -1.735 -1.738 -0.259 +0.66 -0.55", "Zn3 -1.738 0.262 1.737 +0.66 -0.55", "S4 1.954 1.953 0.596 -0.91 -1.61", "S5 -0.595 1.954 -1.955 -0.91 -1.61", "S6 1.955 -0.595 -1.954 -0.91 -1.61", "S7 -3.242 -0.693 -1.907 -0.94 -0.72", "S8 1.907 -0.693 3.243 -0.94 -0.72", "S9 1.908 -3.242 0.693 -0.94 -0.72", "S10 -0.693 1.908 3.243 -0.94 -0.72", "S11 -0.692 -3.243 -1.908 -0.94 -0.72", "S12 -3.244 1.908 0.692 -0.94 -0.72", "Zn13 -1.946 3.278 -0.719 +0.92 -0.91", "Zn14 0.718 3.279 1.945 +0.92 -0.91", "Zn15 0.719 -1.945 -3.279 +0.92 -0.91", "Zn16 3.279 -1.946 -0.719 +0.92 -0.91", "Zn17 3.279 0.717 1.946 +0.92 -0.91", "Zn18 -1.946 0.718 -3.279 +0.92 -0.91"]}, "primitive_cell_Å": ["2.6951 -2.6951 0.0000", "-2.6951 0.0000 -2.6951", "2.6951 2.6951 0.0000"], "supercell_matrix": [[-3, 0, 3], [-3, 0, -3], [-3, -6, -3]], "nearest_image_Å": 16.2}, "run_times": ["r²SCAN relaxation in VASP, with core levels and a triplet's single point (214 atoms): 2,463 s on 16 vCPUs (Intel Xeon).", "r²SCAN relaxation of the perfect cell in VASP, with core levels (216 atoms): 794 s on 16 vCPUs (Intel Xeon).", "r²SCAN single point in VASP, and its Bader charges in critic2, 2 runs (214 to 216 atoms): 1,124 to 1,267 s each on 16 vCPUs (AMD EPYC, Intel Xeon).", "r²SCAN single points without a core hole and with each, in VASP, from a semilocal warm-up, 3 runs (214 to 216 atoms): 1,336 to 2,410 s each on 16 vCPUs (AMD EPYC, Intel Xeon).", "HSE06 single point without a core hole, in VASP, from a semilocal warm-up, 2 runs (214 to 216 atoms): 3,442 to 4,190 s each on 16 vCPUs (AMD EPYC).", "HSE06 single point with a core hole, in VASP, from a semilocal warm-up, 5 runs (214 to 216 atoms): 2,907 to 5,426 s each on 16 vCPUs (AMD EPYC, Intel Xeon).", "PBEsol single points without a core hole and with each, in VASP, from a semilocal warm-up, 3 runs (214 to 216 atoms): 1,178 to 1,922 s each on 16 vCPUs (AMD EPYC, Intel Xeon).", "PBEsol single point without a core hole, in VASP, from a semilocal warm-up (216 atoms): 475 s on 16 vCPUs (AMD EPYC)."]}